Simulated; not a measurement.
{"title": "Os dissolved in Au", "series": ["Guests in Au, on the host's site", "Os in elemental metals, on the host's site"], "method": "Plane-wave PAW DFT in our DFT code, in a neutral periodic cell of the ideal crystal, of fixed size, at 0 K, with no zero-point energy or spin–orbit coupling. The learned potential PET-MAD-S 1.6 proposed starting structures, and gives none of the values. r²SCAN relaxed them with quicker settings: a 2×2×2 k-mesh, a smearing of 0.2 eV, coarser grids, larger cores for a host's late metals, and plane waves that fade out around 390 eV. r²SCAN's energies are single points at those structures, on a 6×6×6 mesh (interpolated from a coarser one) with that cutoff at 570 eV and a search for lower electronic and magnetic states, and are extrapolated from a smearing of 0.1 eV to none. PBEsol, RPBE and optB86b-vdW gave single points on the coarse mesh, with spin only where r²SCAN has moments and with those structures stretched to each one's own lattice, and take r²SCAN's correction for the mesh.", "definitions": "A solution energy is that of putting one guest atom in the crystal, and is positive where that costs energy. The guest comes from hexagonal close-packed Os. A removed host atom joins the host. A relaxation volume is by how much the defect would swell a free crystal, from the cell's pressure. The strain energy is roughly what that swelling would take off the solution energy, and hasn't been taken off. A route's highest saddle includes the making of any vacancy, and so is its activation energy in equilibrium, along its easiest direction. Routes and sites that aren't listed aren't compared, and may be lower.", "known_errors": "These solution energies haven't been checked against measurements. In metals, solutes' activation energies by vacancies were on average 6% off the measured ones, and their differences 74%. That misses our mark for the differences. In tests, a final mesh 1.6 times as dense moved 9 solution energies by 0.03 eV on average (0.9% of their size, and 0.06 eV at most). Cells of twice the size moved 15 solution energies by 0.05 eV on average (1.4% of their size, and 0.19 eV at most). VASP in our DFT code's place moved 9 solution energies by 0.01 eV on average (0.3% of their size, and 0.03 eV at most).", "doubts": ["Some of these results are doubtful; see the notes after them."], "host": {"name": "Au", "structure": "face-centred cubic", "space_group": "Fm-3m (225)", "r²SCAN lattice constants, Å": [4.125, 4.125, 4.125], "r²SCAN bulk modulus, GPa": 154, "supercell": "108 sites, at least 12.37 Å from their images"}, "sites": {"on the Au site": {"solution energy, eV": {"r²SCAN": 2.59, "PBEsol": 2.33, "RPBE": 2.48, "optB86b-vdW": 2.35}, "agreement": "r²SCAN, PBEsol, RPBE and optB86b-vdW put it from 2.33 to 2.59 eV, a spread of 10% of r²SCAN's value.", "in r²SCAN": {"guest's nearest atoms' distances, Å": {"Au": [2.86, 2.87, 2.87, 2.87, 2.87, 2.87, 2.87, 2.87, 2.87, 2.87, 2.87, 2.87]}, "guest's Bader charge, e": 0.29, "guest's Bader volume, Å³": 16.7, "guest's moment, μB": 1.18, "relaxation volume, Å³": -2.6, "guest's moment in the other methods, μB": {"PBEsol": 0.0, "RPBE": 0.0, "optB86b-vdW": 0.0}, "those distances in the perfect crystal, Å": {"Au": [2.92, 2.92, 2.92, 2.92, 2.92, 2.92, 2.92, 2.92, 2.92, 2.92, 2.92, 2.92]}, "guest's distance from the site, Å": 0.0, "largest move of a host atom, Å": 0.05, "strain energy of the fixed cell, eV": 0.0, "atoms around the guest (x y z from it, Å)": "Au 0.00 2.03 -2.03; Au -2.03 0.00 -2.03; Au 0.00 2.03 2.03; Au -2.03 2.03 0.00; Au 2.03 2.03 0.00; Au -2.03 -2.03 0.00; Au 2.03 0.00 -2.03; Au 0.00 -2.03 -2.03; Au 2.03 -2.03 0.00; Au -2.03 0.00 2.03; Au 2.03 0.00 2.03; Au 0.00 -2.03 2.03"}}}, "compared": {"each route's highest saddle over the guest on its lowest site, eV": {"by vacancies": {"r²SCAN": 1.74, "PBEsol": 2.46, "RPBE": 1.69, "optB86b-vdW": 2.23}}}, "notes_on_the_results": {"doubts": ["The guest's moment in the guest on the Au site differs between the two meshes, so the other methods' correction for the mesh is doubtful.", "The route by vacancies has doubts, which its own record lists."]}, "run_times": ["r²SCAN relaxation of the perfect supercell, in our DFT code (108 atoms): 112 s on 16 vCPUs (AMD EPYC).", "r²SCAN single points at the full cutoff, on the fine mesh with a search for lower electronic states, and on the coarse mesh, in our DFT code, 2 runs (108 atoms): 50 to 79 s each on one H100.", "single points in PBEsol, RPBE, optB86b-vdW, in our DFT code, 2 runs (108 atoms): 12 to 37 s each on one H100.", "relaxations of a reference crystal or molecule in each functional, in our DFT code, 4 runs (1 to 2 atoms): 9 to 31 s each on 8 vCPUs (AMD EPYC, Intel Xeon).", "a search for single sites' forms with the learned potential PET-MAD-S 1.6, which only proposes structures (108 atoms): 76 s on 4 vCPUs (AMD EPYC).", "r²SCAN relaxations of one site, in our DFT code (108 atoms): 579 s on 8 vCPUs (AMD EPYC 9755)."]}